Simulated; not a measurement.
{"formula": "Ag2Co2GeO6", "space_group": "C2/m", "property": "effective masses", "method": {"name": "r²SCAN+U without spin–orbit coupling or phonons, as the bare bands' conductivity masses, averaged over each edge's carriers at 300 K", "program": "The DFT code and BoltzTraP2 26.3.1", "known_error": "We have no test on the edges of a gap that may lie between d levels, whose masses depend strongly on the functional and the U."}, "notes": ["A carrier's mass is the harmonic mean over directions.", "The distance to the next band is the least at one k-point, among the states within 0.1 eV of the edge.", "Coordinates of k are in the reciprocal axes of the conventional cell.", "The remaining notes are on the crystal's structure and ground state.", "r²SCAN+U puts Cu's and Ag's filled d levels too high, so such a compound's gap is typically 0.8 to 1.5 eV too narrow, and can close."], "structure": {"cell": {"a": 4.937, "b": 8.486, "c": 6.372, "beta": 112.97}, "sites": [["Ag", "4g", 0, 0.3276, 0], ["Co", "4h", 0, 0.3331, 0.5], ["Ge", "2c", 0, 0, 0.5], ["O", "4i", 0.4123, 0, 0.6686], ["O", "8j", 0.0814, 0.1674, 0.3322]], "relaxed_in": "r²SCAN+U (U = 2.3 eV on Co)", "starting_structure": "a calculated one from the Alexandria database"}, "values": {"electron_mass_mₑ": 0.42, "electron_masses_by_direction_mₑ": {"at 2° from the normal to the ab plane": 0.32, "along b": 0.46, "at 2° from a": 0.55}, "electron_density_of_states_mass_mₑ": 0.42, "effective_density_of_conduction_states_at_300_K_per_cm3": 6.9e+18, "conduction_bottom_at": "Γ", "distance_to_the_next_conduction_band_eV": 1.1, "hole_mass_mₑ": 2.3, "hole_masses_by_direction_mₑ": {"at 5° from c": 1.1, "along b": 3.5, "at 5° from the normal to the bc plane": 9.6}, "hole_density_of_states_mass_mₑ": 7.0, "effective_density_of_valence_states_at_300_K_per_cm3": 4.6e+20, "valence_top_at": "near k = (0.19, 0.76, −0.01)", "distance_to_the_next_valence_band_eV": 0.0}, "ground_state": {"method": "r²SCAN+U", "program": "dft", "energy_above_hull_meV_per_atom": 69, "magnetic_order": "none"}, "run_times": {"this_property": ["r²SCAN+U single point with band energies, 5 runs (11 atoms, 288 k-points): from 8 s (bands at 138 k-points) to 16 s (bands at 320 k-points) on 16 vCPUs (AMD EPYC), summing to 57 s.", "r²SCAN+U single point with band energies (11 atoms, 288 k-points, bands at 1 k-point): 21 s on 4 vCPUs (Intel Xeon).", "BoltzTraP2, band interpolation and Boltzmann transport (11 atoms, 3 bands, 646 irreducible k-points): 10 s on 4 vCPUs (AMD EPYC).", "Together these used 17 vCPU-minutes."]}}